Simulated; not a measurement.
{"formula": "Bi2TeSe2", "space_group": "Immm", "property": "infrared spectrum", "method": {"name": "r²SCAN+rVV10, from the harmonic vibrations at Γ and the Born charges, with the response to a field in r²SCAN", "program": "dft", "known_error": "In our tests of r²SCAN on 200 measured infrared and Raman lines of 41 crystals, half of the frequencies were within 1.6% and nine in ten within 7%, soft ones worst, but no intensity was compared with a measurement."}, "notes": ["By symmetry, the optical modes are 2Ag + 2B2g + 2B3g, seen in Raman spectra alone; and 2B1u + 2B2u + 2B3u, seen in infrared spectra alone.", "Only a few kinds of bond are examined in naming a mode's motion, so it may also stretch others.", "The lines are at their harmonic, transverse frequencies, and a negative one is imaginary. Stability away from Γ wasn't calculated. Intensities are areas, averaged over directions and for a mole of the formula as it's written. A relative one has the largest as 100, and is null where symmetry forbids the line. Brackets give the direction of the field that is absorbed. Only the main shares of the kinetic energy are given.", "The remaining notes are on the crystal's structure and ground state.", "Without spin–orbit coupling, the gap in r²SCAN+rVV10 of a compound of Pb, Bi or Po can be far wider than the real one, as it is in PbTe and Bi₂Te₃.", "With spin–orbit coupling a gap in r²SCAN+rVV10 is usually too narrow, so it needn't be nearer the real one than the gap without."], "caution": "Some of these results are doubtful; see the notes after them.", "values": {"infrared_active_lines": 6, "strongest_line_cm-1": null, "as_calculated_for_the_unstable_structure": {"strongest_line_cm-1": null, "its_intensity_km_per_mol": null, "total_intensity_km_per_mol": 4755, "highest_polar_longitudinal_frequency_cm-1": 156, "lines": [{"frequency_cm-1": -29, "symmetry": "B2u (∥ b)", "relative_intensity": 38, "raman_active": false, "kinetic_energy": "Te 59%, Bi 34%"}, {"frequency_cm-1": -29, "symmetry": "B3u (∥ a)", "relative_intensity": 100, "raman_active": false, "kinetic_energy": "Bi 40%, Se 39%, Te 21%"}, {"frequency_cm-1": 28, "symmetry": "B2u (∥ b)", "relative_intensity": 87, "raman_active": false, "kinetic_energy": "Se 70%, Te 23%", "motion": "stretches Bi–Se"}, {"frequency_cm-1": 41, "symmetry": "B3g", "relative_intensity": null, "raman_active": true, "kinetic_energy": "Bi 100%"}, {"frequency_cm-1": 52, "symmetry": "B2g", "relative_intensity": null, "raman_active": true, "kinetic_energy": "Bi 90%"}, {"frequency_cm-1": 75, "symmetry": "Ag", "relative_intensity": null, "raman_active": true, "kinetic_energy": "Bi 63%, Se 37%"}, {"frequency_cm-1": 97, "symmetry": "B1u (∥ c)", "relative_intensity": 44, "raman_active": false, "kinetic_energy": "Te 45%, Bi 39%, Se 17%", "motion": "stretches Bi–Te"}, {"frequency_cm-1": 112, "symmetry": "B2g", "relative_intensity": null, "raman_active": true, "kinetic_energy": "Se 90%", "motion": "stretches Bi–Se"}, {"frequency_cm-1": 112, "symmetry": "B3g", "relative_intensity": null, "raman_active": true, "kinetic_energy": "Se 100%", "motion": "stretches Bi–Se"}, {"frequency_cm-1": 117, "symmetry": "B3u (∥ a)", "relative_intensity": 0, "raman_active": false, "kinetic_energy": "Te 61%, Se 39%", "motion": "stretches Bi–Te"}, {"frequency_cm-1": 135, "symmetry": "B1u (∥ c)", "relative_intensity": 0, "raman_active": false, "kinetic_energy": "Se 61%, Te 37%"}, {"frequency_cm-1": 144, "symmetry": "Ag", "relative_intensity": null, "raman_active": true, "kinetic_energy": "Se 63%, Bi 37%", "motion": "stretches Bi–Se"}]}}, "structure": {"cell": {"a": 4.267, "b": 5.841, "c": 13.392}, "sites": [["Bi", "4i", 0, 0, 0.1681], ["Te", "2b", 0, 0.5, 0.5], ["Se", "4j", 0.5, 0, 0.3177]], "relaxed_in": "r²SCAN+rVV10", "starting_structure": "a calculated one from the Alexandria database"}, "ground_state": {"method": "r²SCAN+rVV10", "program": "dft", "energy_above_hull_meV_per_atom": 110, "magnetic_order": "none"}, "notes_on_the_results": {"notes": ["The mode at 29i cm⁻¹ would give the strongest line if its frequency were real. The second strongest line, at 28 cm⁻¹, is 87% as strong as the strongest, so a small error could make them change places. No line or strength counts as a value, since the structure is unstable.", "The Born charges, as means over directions and each element's atoms, are 7.56 for Bi, −4.61 for Te and −5.26 for Se. A line's dipole needn't follow from the mean Born charges, since their principal values run from 5.74 to 8.75 for Bi, from −7.24 to −0.35 for Te and from −8.03 to −2.62 for Se.", "An imaginary frequency means that in r²SCAN+rVV10 the crystal would distort along that vibration. Moving the atoms along the vibration at 29i cm⁻¹ would lower the space group to Imm2.", "Spin–orbit coupling closes the gap in r²SCAN+rVV10, so these values, which leave it out, may be far off.", "The remaining notes are on the crystal's structure and ground state.", "Another structure of this formula, one from the Materials Project in space group R3m, lies 109 meV per atom below the crystal."]}, "run_times": {"this_property": ["r²SCAN+rVV10 finite-difference Γ-point phonons with their ground state, 2 runs (5 atoms): 39 s (240 k-points) and 63 s (960 k-points) on 16 vCPUs (AMD EPYC).", "r²SCAN DFPT permittivity and Born charges with their ground state (5 atoms, 240 k-points, 810-point k-mesh for the density and further k-points of its own for the field's response): 58 s on 16 vCPUs (AMD EPYC).", "Together these used 43 vCPU-minutes."]}}